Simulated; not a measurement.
{"formula": "Na2CoO3", "space_group": "C2/m", "property": "Bader charges", "method": {"name": "r²SCAN+U (U = 2.3 eV on Co), with Bader's analysis of the density", "program": "our DFT code", "known_error": "In our tests on over 100 crystals, our DFT code's and VASP's mean charges of an element differed by 0.01 e in the median, and by about 0.3 e at most, in perchlorates, where our DFT code's match a calculation with all the electrons."}, "notes": ["A Bader charge is not an oxidation state: in a salt it's usually smaller, and in an alloy it also counts how the atoms share the space.", "Our own script averages the atoms' charges, and gives any maximum of the density on a bond between two like atoms of a non-metal or metalloid to those atoms.", "The remaining notes are on the crystal's structure and ground state.", "In our tests on oxides, the gap in r²SCAN with a U missed measured ones by 0.5 eV on average, and was about as often too wide as too narrow.", "r²SCAN+U can choose the wrong magnetic order, or give one to a crystal that really has none."], "values": {"mean_charges_e": {"Na": 0.86, "Co": 1.63, "O": -1.12}, "mean_basin_volumes_Å3": {"Na": 7.4, "Co": 7.1, "O": 12.8}}, "structure": {"cell": {"a": 5.151, "b": 8.874, "c": 5.576, "beta": 108.92}, "sites": [["Na", "2a", 0, 0, 0], ["Na", "2d", 0, 0.5, 0.5], ["Na", "4g", 0, 0.344, 0], ["Co", "4h", 0, 0.1711, 0.5], ["O", "4i", 0.1894, 0, 0.6973], ["O", "8j", 0.2502, 0.1916, 0.3008]], "relaxed_in": "r²SCAN+U (U = 2.3 eV on Co)", "starting_structure": "a calculated one from the Alexandria database"}, "ground_state": {"method": "r²SCAN+U", "program": "our DFT code", "energy_above_hull_meV_per_atom": 43, "magnetic_order": "antiferromagnetic"}, "run_times": {"this_property": ["Our DFT code, r²SCAN+U single point with Bader charges (12 atoms, 336 k-points, spin-polarised): 70 s on 16 vCPUs (Intel Xeon)."]}}